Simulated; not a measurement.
{"formula": "Ca2Ta2O7", "space_group": "Cmcm", "property": "dielectric response", "method": {"name": "r²SCAN perturbation theory, at 0 K", "program": "dft"}, "notes": ["The indices and the reflectance, at normal incidence, hold well below the gap and above the vibrations, and the polarisability is by Clausius and Mossotti's relation. A single permittivity is a mean over directions, and the single index and the reflectance follow from the mean electronic permittivity. The principal indices are listed lowest first, and the birefringence is their spread.", "Tensors have x along a and y in the plane of a and b, and a Born tensor is that of the atom at its site's listed position, with a row for each direction of the field. An element's sites are numbered in the structure's order.", "The listed frequencies are harmonic, at Γ and transverse, with each degenerate set given once, and a negative one is imaginary. Stability away from Γ wasn't calculated.", "The values leave out spin–orbit coupling.", "The remaining notes are on the crystal's structure and ground state.", "In a wide-gap oxide of Ti, V, Nb, Ta, Mo or W, the gap in r²SCAN is typically 0 to 15% below the measured edge of absorption, by our tests."], "caution": "Some of these results are doubtful; see the notes after them.", "values": {"static_permittivity": null, "electronic_permittivity": 4.16, "ionic_permittivity": null, "refractive_index": 2.04, "principal_refractive_indices": [2.002, 2.051, 2.066], "birefringence": 0.065, "reflectance_below_the_gap": 0.117, "electronic_polarisability_Å3_per_formula_unit": 18.0, "static_permittivity_tensor": null, "electronic_permittivity_tensor": [[4.27, 0, 0], [0, 4.01, 0], [0, 0, 4.21]], "born_charges_e": [{"site": "Ca1", "mean": 2.6, "tensor": [[2.43, 0, 0], [0, 2.75, 0], [0, 0, 2.61]]}, {"site": "Ca2", "mean": 2.42, "tensor": [[2.55, 0, 0], [0, 2.15, 0], [0, 0, 2.55]]}, {"site": "Ta1", "mean": 6.78, "tensor": [[7.41, 0, 0], [0, 6.96, 0], [0, 0, 5.99]]}, {"site": "Ta2", "mean": 7.23, "tensor": [[7.6, 0, 0], [0, 5.99, 0], [0, 0, 8.1]]}, {"site": "O1", "mean": -2.87, "tensor": [[-1.88, 0, 0], [0, -3.11, 1.47], [0, 1.82, -3.62]]}, {"site": "O2", "mean": -2.95, "tensor": [[-5.79, 0, 0], [0, -1.31, 0], [0, 0, -1.75]]}, {"site": "O3", "mean": -2.88, "tensor": [[-5.7, 0, 0], [0, -1.72, 0], [0, 0, -1.22]]}, {"site": "O4", "mean": -2.8, "tensor": [[-1.67, 0, 0], [0, -3.07, -1.72], [0, -1.86, -3.66]]}, {"site": "O5", "mean": -2.36, "tensor": [[-1.64, 0, 0], [0, -2.78, 1.03], [0, 1.06, -2.67]]}], "infrared_active_frequencies_cm-1": [-151, -90, 52, 67, 73, 118, 128, 133, 154, 199, 199, 212, 222, 232, 235, 260, 297, 305, 315, 364, 446, 464, 585, 602, 637, 656, 667, 684, 833, 909], "permittivity_that_each_adds": null, "other_optical_frequencies_cm-1": [32, 58, 81, 84, 109, 114, 123, 131, 176, 177, 184, 194, 206, 217, 234, 244, 255, 261, 301, 306, 315, 320, 334, 358, 366, 435, 446, 602, 628, 647, 697, 815, 894], "highest_polar_longitudinal_frequency_cm-1": 913}, "structure": {"cell": {"a": 3.892, "b": 27.05, "c": 5.585}, "sites": [["Ca", "4c", 0, 0.2808, 0.25], ["Ca", "4c", 0, 0.5566, 0.25], ["Ta", "4c", 0, 0.1603, 0.25], ["Ta", "4c", 0, 0.9457, 0.25], ["O", "4a", 0, 0, 0], ["O", "4c", 0, 0.454, 0.25], ["O", "4c", 0, 0.6485, 0.25], ["O", "8f", 0, 0.099, 0.0142], ["O", "8f", 0, 0.2079, 0.0048]], "relaxed_in": "r²SCAN", "starting_structure": "a guess, made by putting other elements into another crystal's structure, and relaxing or resizing it with learned potentials"}, "ground_state": {"method": "r²SCAN", "program": "dft", "energy_above_hull_meV_per_atom": 36, "magnetic_order": "none"}, "notes_on_the_results": {"notes": ["The static permittivity is too unsure to count as a result. A vibration at Γ is imaginary, at 151i cm⁻¹, so in r²SCAN the crystal would distort, unless zero-point motion or heat holds it. The ions' response holds only at a minimum. Moving the atoms along the vibration at 151i cm⁻¹ would lower the space group to Cmc2_1. From the electrons and the real vibrations alone, the static permittivity would be 150 along a, 21.6 along b and 15.4 along c, with a mean of 62.2. That leaves out a polar vibration that came out imaginary or at zero, so a real crystal's value may be far higher for a field along that vibration's dipole.", "The lowest optical vibration's kinetic energy is 93% O, and the highest one's 100% O.", "By site, the lowest vibration's kinetic energy is 59% O1 and 31% O4.", "The structure's symmetry forbids piezoelectricity.", "The remaining notes are on the crystal's structure and ground state.", "The crystal lies 36 meV per atom above another structure of this formula, one built by analogy with a form of Ca₂Nb₂O₇, in space group P2_1.", "Another structure of this formula, a measured one (COD 1001177) in space group Fd-3m, lies 21 meV per atom below the crystal."], "on_the_method": {"known_error": "In our tests against measurements, in r²SCAN, electronic permittivities under 5, in transition metals' compounds, were typically 10% off (4 crystals)."}}, "run_times": {"this_property": ["r²SCAN DFPT Γ-point phonons, permittivity and Born charges with their ground state (22 atoms, 40 k-points, further k-points of its own for the field's response): 96 s on 16 vCPUs (Intel Xeon)."]}}